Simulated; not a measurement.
{"guest": "I", "face": "Ir(211)", "about": "I in place of Ir, from the face inwards. That bears on whether it gathers at the face of a growing film of Ir, or is buried in it. The face was cut from the crystal with a = 3.86 Å. It has (111) terraces three atoms wide, between (100) steps.", "method": "Plane-wave PAW DFT in VASP 6.6.1, with its usual datasets at 450 eV. rev-vdW-DF2 made the structures, from the proposals of the learned potential PET-MAD. RPBE, BEEF-vdW and r²SCAN+rVV10 are single points on those, with all lengths scaled to each one's own lattice. The face is an ideal one, in a small cell with no other defect, and energies are electronic unless they say otherwise. The slab is Ir56, 10.1 Å thick with its lowest 16 atoms held, in a cell of 0.73 nm² by 23.7 Å. Its k-mesh is 3×3 for structures and 4×4 shifted for energies, which are extrapolated from a Gaussian smearing of 0.2 eV, and have a dipole correction. The slab's runs have no spin, and each state was tested for a magnet from one start in rev-vdW-DF2. Against rev-vdW-DF2's, lengths are +0.7% in RPBE, +0.6% in BEEF-vdW, -0.4% in r²SCAN+rVV10. The guest is counted from HI less ½ H2, in the gas, and the atom that it replaces from solid Ir.", "search": "One Ir atom was replaced in each of 4 of its planes. At each site, PET-MAD relaxed 32 starts up to 1.5 Å off the site, and DFT the lowest one or two that stayed within 2.4 Å of it and left the other atoms on theirs. Any structure in which whole planes of the film had slid was set aside, even if lower, since these values are for the unfaulted film. The guest may be lower between the atoms, on top of the face, or where a neighbour has filled the site, none of which is sought here, and nor is any barrier.", "known_errors": ["Our check against measurements, mostly quoted ones, had only lone atoms in pure metals, with no halogen and only two on a lattice site. It added the interstitials' zero-point energies. For the deepest H's energy against the enthalpy of solution in the bulk, in 14 cases (H), rev-vdW-DF2 was off by a mean 0.11 eV (24% of their mean size), and by 21% in the changes between them, which met our mark. The first figure is 42% in RPBE, 52% in BEEF-vdW and 23% in r²SCAN+rVV10. For the face's state against the deepest, beside the enthalpy of segregation, in 15 cases (C, S, Si and H), rev-vdW-DF2 was off by a mean 0.29 eV (23% of their mean size), and by 56% in the changes between them, which missed our mark. The first figure is 25% in RPBE, 25% in BEEF-vdW and 30% in r²SCAN+rVV10. Those on a lattice site were off by 0.70 eV (50%) and 0.75 eV (79%), against measurements that we had marked beforehand as weak.", "In random samples, the differences between a case's states and tops moved by a mean 0.01 eV (1% of their mean size) and at most 0.10 eV, in 174 cases, with two more k-points each way in rev-vdW-DF2. Lone atoms' formation energies then moved by a mean 0.01 eV (1% of their mean size) and at most 0.14 eV, in 171 cases. The Bader charges' grid wasn't tested.", "Our DFT code, a second code with its own datasets, differed on the energies between states and tops by a mean 0.02 eV (1% of their mean size) and at most 0.14 eV, in 122 cases, and in r²SCAN+rVV10 by a mean 0.02 eV (1% of their mean size) and at most 0.15 eV, in 122 cases. It didn't repeat the formation energies.", "On lattice sites, a larger slab moved those differences in rev-vdW-DF2 by a mean 0.11 eV (13% of their mean size) and at most 0.53 eV, in 18 cases, and the formation energies by a mean 0.09 eV (5% of their mean size) and at most 0.59 eV, in 20 cases.", "Between the atoms, a larger slab moved those differences in rev-vdW-DF2 by a mean 0.08 eV (4% of their mean size) and at most 0.37 eV, in 9 cases, and the formation energies by a mean 0.05 eV (4% of their mean size) and at most 0.20 eV, in 9 cases.", "With three times the starts, on the same potential, 1 of 119 states and 1 of 15 tops were new or over 0.05 eV lower."], "sites": [{"site_under_the_outermost_atoms_Å": 0.0, "the_guest_lies": "beside or over the vacancy, rather than in it", "formation_energy_eV": {"rev-vdW-DF2": -1.89, "RPBE": -1.13, "BEEF-vdW": -1.6, "r²SCAN+rVV10": -1.94, "range": "0.81 eV, 49% of their mean size", "signs": "agree"}, "energy_over_that_at_4.6_Å_eV": {"rev-vdW-DF2": -6.31, "RPBE": -6.2, "BEEF-vdW": -6.14, "r²SCAN+rVV10": -6.87, "range": "0.73 eV, 11% of their mean size", "signs": "agree"}, "in_rev-vdW-DF2": {"move_off_the_site_Å": 1.69, "height_over_the_clean_face's_outermost_atoms_Å": 1.03, "nearest_neighbours_Å": {"Ir": [2.67, 2.73]}, "bader_charge_e": 0.04, "largest_move_of_a_film_atom_Å": 0.07, "it_and_its_neighbours_Å": "I 0.00 0.00 1.03; Ir -2.29 -0.93 0.02; Ir 1.22 -0.26 -1.39"}}, {"site_under_the_outermost_atoms_Å": 0.7, "outcome": "No minimum was found with the guest on that site. DFT's starts ended 1 with one of the film's atoms moved by over 1.5 Å and 3 with the guest over 2.4 Å from the site."}, {"site_under_the_outermost_atoms_Å": 2.2, "the_guest_lies": "in the site", "formation_energy_eV": {"rev-vdW-DF2": 3.83, "RPBE": 4.44, "BEEF-vdW": 3.92, "r²SCAN+rVV10": 4.26, "range": "0.61 eV, 15% of their mean size", "signs": "agree"}, "energy_over_that_at_4.6_Å_eV": {"rev-vdW-DF2": -0.59, "RPBE": -0.63, "BEEF-vdW": -0.62, "r²SCAN+rVV10": -0.68, "range": "0.09 eV, 14% of their mean size", "signs": "agree"}, "in_rev-vdW-DF2": {"move_off_the_site_Å": 0.31, "height_over_the_clean_face's_outermost_atoms_Å": -1.95, "nearest_neighbours_Å": {"Ir": [2.59, 2.59, 2.69, 2.69, 2.78, 2.79, 2.79, 2.83, 2.98, 2.98, 3.02, 3.02]}, "bader_charge_e": 0.62, "largest_move_of_a_film_atom_Å": 0.2, "it_and_its_neighbours_Å": "I 0.00 0.00 -1.95; Ir -1.10 -1.00 0.17; Ir 0.76 1.28 0.17; Ir 0.81 -2.49 -1.32; Ir 2.60 -0.30 -1.32; Ir -1.89 1.54 -0.62; Ir -1.84 -2.08 -2.23; Ir 1.67 2.22 -2.23; Ir 1.65 -1.35 -3.81; Ir -2.74 0.46 -3.02; Ir -1.00 2.59 -3.02; Ir -0.98 -1.00 -4.62; Ir 0.78 1.16 -4.62"}}, {"site_under_the_outermost_atoms_Å": 4.6, "the_guest_lies": "in the site", "formation_energy_eV": {"rev-vdW-DF2": 4.42, "RPBE": 5.07, "BEEF-vdW": 4.54, "r²SCAN+rVV10": 4.93, "range": "0.65 eV, 14% of their mean size", "signs": "agree"}, "in_rev-vdW-DF2": {"move_off_the_site_Å": 0.06, "height_over_the_clean_face's_outermost_atoms_Å": -4.53, "nearest_neighbours_Å": {"Ir": [2.77, 2.77, 2.79, 2.79, 2.8, 2.81, 2.81, 2.81, 2.81, 2.81, 2.81, 2.81]}, "bader_charge_e": 0.55, "largest_move_of_a_film_atom_Å": 0.11, "it_and_its_neighbours_Å": "I 0.00 0.00 -4.53; Ir -0.84 -1.11 -2.14; Ir 0.92 1.05 -2.14; Ir -0.88 2.51 -5.37; Ir -2.64 0.36 -5.37; Ir -1.78 1.45 -2.94; Ir 1.77 -1.45 -6.16; Ir 0.90 1.06 -6.97; Ir -0.86 -1.09 -6.97; Ir 0.90 -2.53 -3.72; Ir 2.66 -0.38 -3.72; Ir 1.79 2.17 -4.56; Ir -1.76 -2.19 -4.56"}}], "doubts": ["Some of these results are doubtful; see the notes after them."], "notes_on_the_results": {"doubts": ["The state at 0.0 Å isn't the lowest that was found. A structure with the guest over 2.4 Å from the site lies 0.10 eV lower, in rev-vdW-DF2 on the structures' mesh, and such structures weren't sought for themselves.", "The state at 2.2 Å isn't the lowest that was found. A structure with one of the film's atoms moved by over 1.5 Å lies 2.72 eV lower, in rev-vdW-DF2 on the structures' mesh, and such structures weren't sought for themselves."]}, "run_times": ["rev-vdW-DF2 single points on a crystal at several volumes in VASP (1 atoms): 359 s on 16 vCPUs (AMD EPYC).", "RPBE single points on a crystal at several volumes in VASP (1 atoms): 35 s on 16 vCPUs (AMD EPYC).", "BEEF-vdW single points on a crystal at several volumes in VASP (1 atoms): 226 s on 16 vCPUs (Intel Xeon).", "r²SCAN+rVV10 single points on a crystal at several volumes in VASP (1 atoms): 80 s on 16 vCPUs (AMD EPYC).", "a search with the learned potential PET-MAD, 5 runs (56 atoms): 41 to 73 s each on 16 vCPUs (AMD EPYC, Intel Xeon).", "rev-vdW-DF2 relaxation of a slab in VASP, with the learned potential PET-MAD choosing the steps, 12 runs (56 atoms): 738 to 3,530 s each on 16 vCPUs (AMD EPYC, Intel Xeon).", "rev-vdW-DF2 single point on a slab in VASP, with Bader's charges by critic2, 5 runs (56 atoms): 385 to 588 s each on 16 vCPUs (AMD EPYC, Intel Xeon).", "RPBE, BEEF-vdW and r²SCAN+rVV10 single points on a slab in VASP, 4 runs (56 atoms): 2,224 to 2,697 s each on 16 vCPUs (AMD EPYC, Intel Xeon).", "rev-vdW-DF2 test for spin in VASP, 4 runs (56 atoms): 1,859 to 9,749 s each on 16 vCPUs (AMD EPYC, Intel Xeon).", "rev-vdW-DF2 relaxation of a molecule, and its single points in four functionals, in VASP, 2 runs (2 atoms): 132 to 291 s each on 16 vCPUs (AMD EPYC, Intel Xeon)."]}